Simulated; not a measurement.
{"formula": "Sc2ZrFe9", "space_group": "R-3m", "property": "electric field gradients and quadrupole couplings", "method": {"name": "r²SCAN", "program": "dft", "known_error": "In our tests on 74 crystals, none a known magnet or with a U, 83 quadrupole couplings lay typically 10% from the measured ones, but small ones can be far off, and in four salts with nearly degenerate d orbitals Fe's Mössbauer splittings were mostly 1.6 to 3 times too large."}, "notes": ["The gradients are for atoms at rest. Vzz is the tensor's principal value of largest size. A coupling is the size of eQVzz/h, for the isotope's tabulated quadrupole moment Q (Stone, IAEA, INDC(NDS)-0833, 2021). A site's number counts its element's sites in the structure's order.", "At Zr, Fe1, Fe2 and Fe3, a coarser mesh of k-points may change the gradient by up to a quarter, or by 0.04 × 10²¹ V/m² where it is small.", "The gradients are those of the magnetic state, whose order, uneven filling of the orbitals or slight distortion can give a site a gradient or an asymmetry that the structure's symmetry forbids. Where it makes a site's atoms differ, the largest is given. An NQR line leaves out the hyperfine field of that order, which would split it.", "The remaining notes are on the crystal's structure and ground state.", "r²SCAN puts the magnetic metals Cr, Fe and Co too low in energy beside many of their compounds, so one that has been made can seem unstable, most of all where that element is among its competing phases.", "r²SCAN can give a metal moments that are too large, or that the real one lacks, and can choose the wrong order."], "structure": {"cell": {"a": 4.96, "c": 23.985}, "sites": [["Sc", "6c", 0, 0, 0.1433], ["Zr", "3a", 0, 0, 0], ["Fe", "3b", 0, 0, 0.5], ["Fe", "6c", 0, 0, 0.3329], ["Fe", "18h", 0.1663, 0.8337, 0.2504]], "relaxed_in": "r²SCAN", "starting_structure": "a calculated one from the Alexandria database"}, "values": {"sites": {"Sc": {"Vzz_1e21_V_per_m2": 0.51, "asymmetry": 0.0, "Vzz_axis": "along c", "isotope": "45Sc", "quadrupole_coupling_size_MHz": 2.7, "highest_NQR_line_MHz": 0.579}, "Zr": {"Vzz_1e21_V_per_m2": 7.33, "asymmetry": 0.0, "isotope": "91Zr", "quadrupole_coupling_size_MHz": 31.2, "highest_NQR_line_MHz": 9.36}, "Fe1": {"Vzz_1e21_V_per_m2": -5.95, "asymmetry": 0.0}, "Fe2": {"Vzz_1e21_V_per_m2": -7.16, "asymmetry": 0.0}, "Fe3": {"Vzz_1e21_V_per_m2": -5.59, "asymmetry": 0.6}}}, "ground_state": {"method": "r²SCAN", "program": "dft", "energy_above_hull_meV_per_atom": 46, "magnetic_order": "ferrimagnetic"}, "run_times": {"this_property": ["r²SCAN single point with electric field gradients, 2 runs (12 atoms, spin-polarised): 24 s (500 k-points) and 57 s (1,323 k-points) on 16 vCPUs (AMD EPYC)."]}}